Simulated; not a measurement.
{"formula": "Ba2TmCu3O6", "space_group": "P4/mmm", "property": "surface energy and band edges", "of": {"face": "(1 0 2)", "termination": "half a plane of Tm, with O at 0.64 Å beneath it as cut"}, "method": {"name": "r²SCAN on a slab", "program": "our DFT code", "known_error": "Magnets with a gap are untested, and on ten faces of other crystals ionisation energies were on average 0.8 eV too low in r²SCAN and 0.4 eV off in HSE06, and up to 1.7 and 1.1 too low."}, "notes": ["The slab was started in the crystal's magnetic order, and no other was tried at the face.", "The band edges given are the crystal's own.", "The surface stress is rough: in our test on one face of a metal, it went from 0.8 to 1.9 N/m with the mesh and the thickness.", "The moments are sizes, for each element's outermost atoms, however deep those lie. Each is within a sphere whose radius is about 0.4 of its atom's shortest bond, so a change in that bond at the face changes the value by that alone.", "The cut leaves half of one plane on each side, and a face that ends in a whole plane can have very different values.", "The cut breaks 11.1 Ba–O (2.76 to 2.94 Å), 7.4 Tm–O (2.37 Å) and 3.7 Cu–O (1.92 Å) bonds per nm², besides 3.7 Cu–O (2.58 Å) contacts, for the two new faces together.", "The slab's atoms weren't shaken in DFT, so any distortion that orders the orbitals at the face may have been missed. In our tests with a U on six faces whose ions have a choice of orbitals, shaking lowered two surface energies, by 12 and 23%.", "The band edges leave out the 4f levels of Tm, which may really lie in the gap and set the ionisation energy or the affinity.", "The slab is bare and stoichiometric. A learned potential (PET-OMat) chose its cut and starting positions, from which r²SCAN relaxed it, with its middle held. A reconstruction may have been missed.", "The remaining notes are on the crystal's structure and ground state.", "Tm is calculated as trivalent, with its 4f electrons held in the core, so their moment and levels are left out. Its PAW file is pslibrary's, regenerated with an added f projector that was set by agreement with VASP.", "Tm's empty 4f level may really lie below the conduction band, and narrow the gap.", "r²SCAN can choose the wrong magnetic order, or give one to a crystal that really has none."], "caution": "Some of these results are doubtful; see the notes after them.", "structure": {"cell": {"a": 3.826, "c": 11.885}, "sites": [["Ba", "2g", 0, 0, 0.3048], ["Tm", "1a", 0, 0, 0], ["Cu", "1d", 0.5, 0.5, 0.5], ["Cu", "2h", 0.5, 0.5, 0.1313], ["O", "2h", 0.5, 0.5, 0.3487], ["O", "4i", 0, 0.5, 0.1171]], "relaxed_in": "r²SCAN", "starting_structure": "a calculated one from the Open Quantum Materials Database", "slab": {"atoms": 144, "thickness_A": 19.3, "surface_cell": {"a": 7.65, "b": 14.14, "gamma": 90.0}}}, "values": {"surface_energy_J_per_m2": 1.19, "ionisation_energy_eV": 3.82, "electron_affinity_eV": 3.61, "work_function_eV": 3.66, "gap_at_face_eV": 0.0, "tensile_surface_stress_averaged_over_directions_N_per_m": 0.2, "outer_atoms_move_out_from_slab_middle_A": {"Tm": -0.28}, "moment_within_spheres_of_topmost_atoms_μB": {"Cu": 0.07}, "their_moment_within_spheres_in_the_crystal_μB": {"Cu": 0.5}}, "ground_state": {"method": "r²SCAN", "program": "our DFT code", "energy_above_hull_meV_per_atom": 0, "magnetic_order_without_4f_moments": "antiferromagnetic"}, "notes_on_the_results": {"notes": ["The slab has no gap. That may be because its faces have states of their own, but also because its d or f electrons have filled other orbitals than in the crystal, so all its values are doubtful.", "A calculation of the band edges in HSE06 failed.", "Another cut of this face gives 1.08 J/m², as the mean of its two sides.", "The remaining notes are on the crystal's structure and ground state.", "Without a U, the gap in r²SCAN of a compound with moments on an open d shell can be several times too narrow."]}, "run_times": {"this_property": ["The learned potential PET-OMat, first guess at the structure, which DFT may not use (24 atoms): 11 s on 4 vCPUs (AMD EPYC).", "The learned potential PET-OMat, screening and relaxations of candidate slabs, 5 runs: from 83 s (at most 96 atoms, 1 face) to 7.9 min (at most 193 atoms, 4 faces) on 16 vCPUs (AMD EPYC), summing to 19 min.", "Our DFT code, r²SCAN relaxation in a fixed cell, 11 runs (spin-polarised, cell with vacuum): from 3.2 min (72 atoms, 15 k-points, 5 steps) to 22 min (120 atoms, 15 k-points, 9 steps) on 16 vCPUs, summing to 2.3 h.", "Our DFT code, r²SCAN relaxation in a fixed cell (144 atoms, 15 k-points, spin-polarised, cell with vacuum, 5 steps): 8.4 min on 32 vCPUs (Intel Xeon).", "Our DFT code, r²SCAN single point, 20 runs (spin-polarised): from 23 s (24 atoms, 108 k-points) to 48 min (144 atoms, 32 k-points, cell with vacuum) on 16 vCPUs, summing to 3.6 h.", "Our DFT code, r²SCAN single point, 2 runs (144 atoms, 32 k-points, spin-polarised, cell with vacuum): 10 to 16 min each on 32 vCPUs.", "Our DFT code, r²SCAN single point with band energies (144 atoms, 32 k-points, bands at 15 k-points, spin-polarised, cell with vacuum): 34 min on 16 vCPUs (Intel Xeon).", "Our DFT code, r²SCAN single point with band energies, 2 runs (24 atoms, bands at 1 k-point, spin-polarised): 16 s (18 k-points) and 31 s (64 k-points) on 4 vCPUs (AMD EPYC).", "Our DFT code, HSE06 single point (24 atoms, 18 k-points, spin-polarised): 2.6 min on 16 vCPUs (Intel Xeon).", "Our DFT code, HSE06 single point, with its SCF unconverged, 4 runs (spin-polarised, cell with vacuum): from 28 min (72 atoms, 9 k-points) to 68 min (96 atoms, 9 k-points) on 32 vCPUs (Intel Xeon), summing to 3.0 h.", "Our DFT code, HSE06 single point, out of memory, 3 runs (96 atoms, spin-polarised, cell with vacuum): from 61 s to 77 s (both of those: 6 k-points) on 16 vCPUs (Intel Xeon), summing to 3.5 min.", "Our DFT code, HSE06 single point, unfinished (72 atoms, 9 k-points, spin-polarised, cell with vacuum): 5.0 h on 32 vCPUs (Intel Xeon).", "Together these used 384 vCPU-hours.", "These runs were for 5 cuts of its faces together."]}}